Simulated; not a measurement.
{"formula": "Sn2TeSe6", "space_group": "C2/m", "property": "point defect", "of": {"defect": "interstitial Se"}, "method": {"name": "r²SCAN+rVV10 supercell at one k-point, searched from several starting structures in PBEsol, corrected for its size, and set against HSE06's band edges", "program": "VASP 6.6.1, with our DFT code for the band edges and the permittivity, and pydefect 0.10.1 for the correction"}, "notes": ["Charges from +4 to −2 were calculated, in a supercell of 54 atoms whose images lie 11.6 Å apart. There, at one mean-value k-point, away from Γ, VASP relaxed 23 defect structures with PBEsol, and then, with r²SCAN+rVV10, the best at each charge that the defect held. A relaxation stops, often at its first step in the second functional, once it is predicted to gain under 4 meV more in the first or 8 meV in the second, and that gain is counted. One that runs out of steps may have up to 50 meV left. The size correction (after Kumagai and Oba) uses a static permittivity of 9 to 66 by axis."], "caution": "Some of these results are doubtful; see the notes after them.", "structure": {"cell": {"a": 16.674, "b": 3.864, "c": 7.734, "beta": 103.06}, "sites": [["Sn", "4i", 0.3327, 0, 0.6649], ["Te", "2a", 0, 0, 0], ["Se", "4i", 0.1725, 0, 0.0898], ["Se", "4i", 0.166, 0, 0.5824], ["Se", "4i", 0.5002, 0, 0.7376]], "relaxed_in": "r²SCAN+rVV10", "starting_structure": "a calculated one from the Alexandria database"}, "values": {"host_band_gap_eV": 0.59, "stable_charges": [2, 0], "further_charges_may_be_stable": true, "transition_levels": [{"charges": "+2/0", "above_valence_band_eV": 0.29, "below_conduction_band_eV": 0.3}], "formation_energy_with_fermi_level_at_valence_band_top_eV": {"+2": 0.68, "+1": 1.14, "0": 1.27, "-1": 2.18}, "formation_energy_with_fermi_level_in_mid_gap_eV": 1.27, "growth_for_these_energies": {"favours_the_defect": "most", "chemical_potentials_from_elements_at_0_K_eV": {"Se": 0.0}, "in_equilibrium_with": ["the phases into which the crystal would decompose, in its place", "elemental Se"]}, "opposite_growth": {"chemical_potentials_from_elements_at_0_K_eV": {"Se": -0.02}, "in_equilibrium_with": ["the phases into which the crystal would decompose, in its place", "elemental Te", "solid TeSe₂ from the Materials Project"], "adds_to_formation_energy_eV": 0.02}}, "ground_state": {"method": "r²SCAN+rVV10", "program": "our DFT code", "energy_above_hull_meV_per_atom": 8, "magnetic_order": "none"}, "notes_on_the_results": {"notes": ["Aligned by the mean electrostatic potential, HSE06's valence-band top lies 0.12 eV below r²SCAN+rVV10's, and its conduction-band bottom 0.16 eV above r²SCAN+rVV10's, whose gap is 0.31 eV with the supercell's settings. These values leave out spin–orbit coupling, which hardly changes the ground state's gap. Unless it is said below, a deep level stays put while those edges move, so its depth changes by that edge's shift.", "The level (+2/0) takes more than one electron at once (negative U), and there the charge +1 lies 0.17 eV higher. No negative state was found to be stable in the gap (though the crossing (0/−1) lies only 0.32 eV inside the conduction band).", "At a charge of 0, it has 1 Se at 2.36 Å and 1 Sn at 2.62 Å, and one Se atom has moved 1.3 Å away from it. At a charge of +2, it has 5 Se at 2.46 to 2.98 Å. At a charge of +4, it has 6 Se at 2.57 to 2.80 Å.", "These energies put the crystal 8 meV per atom above its competing phases of other formulas, which is within the functional's error, so it is taken as level with them, which narrows the chemical potentials' range or fixes them.", "The following capture's numbers are only for information, and aren't settled, since the energy of one of its two charges isn't. At a charge of +3 the defect can capture a hole from the valence-band top, which frees 0.34 eV. The atoms then move, by 6.8 amu^½ Å in mass-weighted distance, and give 0.32 eV to phonons, so the emission peaks at 0.02 eV. Of that relaxation, 0.19 eV is the correction for the cell's size, mostly for the ions' polarisation beyond it. The motion and its forces are only those within the cell. By the forces that set off that motion, the phonons' mean energy is 12 meV, and so the Huang–Rhys factor is 27. That makes the band 0.14 eV wide at half its height in the cold, and 0.30 eV at 300 K. The two states' parabolas cross 0.00 eV up, which is the classical barrier to capture without light. Any error in HSE06's gap passes into these energies. This capture is at the level (+4/+3), 0.34 eV above the valence-band top and 0.25 eV below the conduction-band bottom. That isn't among the levels above, since the state at a charge of +3 misses being stable by 0.16 eV where it comes nearest. In that state, with one unpaired electron, it has 6 Se at 2.48 to 2.91 Å.", "That near the valence-band top, and at so high a charge, (+2/0) may not lie in the gap at all, given the error of the correction for the cell's size. The search stops at a charge of +4, though the defect has more electrons to lose. So a level may be missing, and the formation energy too high where the Fermi level is low.", "The charge +3 misses being stable by 0.16 eV. But its hole is taken to move with the valence-band top from r²SCAN to HSE06, which adds 0.12 eV, while those at +4 aren't, in much the same structure. So it may be stable, and its energy and levels aren't settled. Whether a charge more positive than +2 is stable isn't known, since that turns on an energy that this method can't give.", "These numbers aren't settled, and are only for information. With the Fermi level at the valence-band top, the formation energy came out at 0.32 eV at a charge of +4 and 0.66 eV at +3. Counted from the valence-band top, the runs put the level (+4/+2) at 0.18 eV.", "At a charge of −1, where it isn't stable, the last carriers may be the band's own, which only so small a cell holds near the defect. Each charge's spin was chosen at a k-point that splits degenerate levels, and in PBEsol unless another came close there, so a higher one may be the true one. Only its likeliest places were calculated, so a lower one may have been missed. Only the nearest neighbours are listed, so longer bonds may be left out.", "The remaining notes are on the crystal's structure and ground state.", "In r²SCAN+rVV10, a gap as narrow as this crystal's is often half the real one, or less."], "on_the_method": {"known_error": "This sort of defect wasn't checked systematically, but donors' levels deeper than 0.1 eV were 0.4 eV from measured ones on average, and anion vacancies' 0.6 eV; formation energies were 0.5 eV off for Schottky and Frenkel pairs, nearly all in halides, and a like calculation of neutral oxygen vacancies was 0.8 eV off."}}, "run_times": {"this_property": ["Our DFT code, r²SCAN single point, 2 runs (9 atoms): 8 s (36 k-points) and 15 s (160 k-points) on 4 vCPUs (AMD EPYC).", "Our DFT code, r²SCAN single point with band energies (9 atoms, 96 k-points, bands at 170 k-points): 19 s on 16 vCPUs (AMD EPYC).", "Our DFT code, r²SCAN single point with band energies (9 atoms, 96 k-points, bands at 53 k-points): 19 s on 4 vCPUs (AMD EPYC).", "Our DFT code, HSE06 single point with band energies (9 atoms, 80 k-points, bands at 6 k-points): 4.0 min on 16 vCPUs (Intel Xeon).", "Our DFT code, r²SCAN single point with band energies (9 atoms, 96 k-points, bands at 4 k-points): 20 s on 4 vCPUs (Intel Xeon).", "Our DFT code, r²SCAN DFPT Γ-point phonons, permittivity and Born charges with their ground state (9 atoms, 96 k-points, 288-point k-mesh for the density and further k-points of its own for the field's response): 4.3 min on 16 vCPUs (Intel Xeon).", "pydefect, finite-size charge corrections, 24 runs: 2 to 4 s each on 4 vCPUs, summing to 52 s.", "Its runs, timed or not, include those on the perfect crystal, and any on an element, but not those behind its hull of competing phases."]}}